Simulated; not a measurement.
{"formula": "In2BiSb", "space_group": "P-4m2", "property": "plasma frequency and Fermi velocity", "method": {"name": "r²SCAN+rVV10", "program": "The DFT code and BoltzTraP2 26.3.1", "known_error": "In our tests on 28 metals, its plasma frequencies missed the measured ones by 13% in the median and were mostly too high, most of all in the magnets Fe and FeSn, at 1.7 and 2.6 times the measured."}, "caution": "Some of these results are doubtful; see the notes after them.", "structure": {"cell": {"a": 4.675, "c": 6.628}, "sites": [["In", "2g", 0, 0.5, 0.2566], ["Bi", "1a", 0, 0, 0], ["Sb", "1c", 0.5, 0.5, 0.5]], "relaxed_in": "r²SCAN+rVV10", "starting_structure": "a calculated one from the Alexandria database"}, "values": {"plasma_frequency_eV": null, "rms_fermi_velocity_1e5_m_per_s": null, "resistivity_times_mean_free_path_1e-16_ohm_m2": null}, "ground_state": {"method": "r²SCAN+rVV10", "program": "dft", "energy_above_hull_meV_per_atom": 4, "magnetic_order": "none"}, "notes_on_the_results": {"notes": ["BoltzTraP2 interpolated the bands from 16400 irreducible k-points. The sums over the Fermi surface are at 300 K, without spin–orbit coupling. The plasma frequency is Drude's, unscreened. All electrons are taken to have one mean free path λ, which isn't calculated. Correlations that make electrons heavier are left out. The figures below failed a check, so they are only a guide, and aren't given as values.", "The plasma frequency is 0.20 eV in the ab plane and 0.18 along c, with a root mean square of 0.20. The root-mean-square velocity is 4.09 × 10⁵ m/s. On their own k-mesh, these sums have 0.003 states per eV and atom at the Fermi level.", "The resistivity times λ is 6100 × 10⁻¹⁶ Ω m² in the ab plane and 7100 along c, with a harmonic mean of 6400. A product of over 999 isn't given as a value, since it is only rough, and the k-mesh's noise can make it far too low.", "With under 0.02 states per eV and atom at the Fermi level the sums are unsure, since the k-meshes may miss or misjudge such small pockets of carriers. The valence and conduction bands overlap by next to nothing, if at all, so the number of carriers depends strongly on the temperature.", "A plasma frequency under 0.2 eV may be mostly the k-mesh's noise.", "The remaining notes are on the crystal's structure and ground state.", "The ground state's bands, in r²SCAN+rVV10, touch or overlap only slightly, and that functional can close a real gap."]}, "run_times": {"this_property": ["r²SCAN+rVV10 single point with band energies, 2 runs (4 atoms, 294 k-points): 15 s (bands at 60 k-points) and 17 s (bands at 144 k-points) on 4 vCPUs (AMD EPYC).", "r²SCAN+rVV10 single point with band energies, 16 runs (4 atoms, 294 k-points): from 7 s (bands at 320 k-points) to 54 s (bands at 3,280 k-points) on 16 vCPUs (AMD EPYC), summing to 7.0 min.", "BoltzTraP2, band interpolation and Boltzmann transport, 5 runs (4 atoms): from 3 s (3 bands, 60 irreducible k-points) to 33 s (4 bands, 2,250 irreducible k-points) on 4 vCPUs (AMD EPYC), summing to 52 s.", "BoltzTraP2, band interpolation and Boltzmann transport, 2 runs (4 atoms, 4 bands): 3.1 min (6,090 irreducible k-points) and 21 min (16,400 irreducible k-points) on 32 vCPUs (AMD EPYC).", "Together these used 15 vCPU-hours."]}}